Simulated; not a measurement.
{"formula": "KBa2CoO4", "space_group": "I4/mmm", "property": "relaxed structure and formation energy", "method": {"name": "r²SCAN+U (U = 2.3 eV on Co)", "program": "dft", "known_error": "On oxides and halides with a U in our tests, it missed measured formation enthalpies by 0.03 eV per atom and volumes by 1% on average. Its competing phases and elements may have used any of our builds. Put on one zero, their energies agreed within 0.13 meV per atom in nine of ten, but about one magnetic run in fifty ended in another state."}, "notes": ["A learned potential took the relaxation's first steps, and DFT finished it. No distortion of lower symmetry was looked for, except any that an order of spins or orbitals brings, so the crystal may be unstable against one.", "The hull is built from a list of measured and predicted phases of these elements, in the same method. Most of those were relaxed by a learned potential and then loosely by DFT, which in a few left the potential's cell as it was.", "The energies of the metals with a U, and of O₂, F₂ and Cl₂, each have a shift that is fitted to measured formation enthalpies.", "The formation energy is relative to bcc K, bcc Ba, Co's fitted energy and O₂'s fitted energy.", "Our list of phases has no other structure of this formula, so none was compared.", "Its gap is called direct or indirect in the zone of the magnetic cell, which is twice as large as the crystal's primitive cell and folds its bands.", "In our tests on oxides, the gap in r²SCAN with a U missed measured ones by 0.5 eV on average, and was about as often too wide as too narrow.", "r²SCAN+U can choose the wrong magnetic order, or give one to a crystal that really has none."], "caution": "Some of these results are doubtful; see the notes after them.", "structure": {"cell": {"a": 6.191, "c": 7.089}, "sites": [["K", "2a", 0, 0, 0], ["Ba", "4d", 0, 0.5, 0.25], ["Co", "2b", 0, 0, 0.5], ["O", "8h", 0.2891, 0.2891, 0]], "relaxed_in": "r²SCAN+U (U = 2.3 eV on Co)", "before_relaxation": {"source": "a calculated one from the Alexandria database", "space_group": "I-42m", "cell": {"a": 6.23, "c": 8.113}, "sites": [["K", "2a", 0, 0, 0], ["Ba", "4d", 0, 0.5, 0.25], ["Co", "2b", 0, 0, 0.5], ["O", "8i", 0.1995, 0.1995, 0.4102]]}}, "values": {"formation_energy_eV_per_atom": -2.15, "energy_above_hull_meV_per_atom": 29, "band_gap_eV": 2.11, "gap_is_direct": false, "least_direct_gap_eV": 2.2, "density_g_per_cm3": 5.34, "volume_Å3_per_atom": 16.98, "magnetic_order": "antiferromagnetic", "kind_of_order_is_decided_in_this_method": false, "net_moment_μB_per_formula_unit": 0.0, "dimensions_of_bonding": 3, "is_polar": false, "nearest_neighbours_Å": {"Co–O": 1.85, "K–O": 2.53, "Ba–O": 2.84}, "neighbours": {"K": "4 O at 2.53 Å [KO₄ square]", "Ba": "8 O at 2.84 Å [distorted BaO₈ cube]", "Co": "4 O at 1.85 Å [CoO₄ square]", "O": "1 Co at 1.85 Å, 1 K at 2.53 Å and 4 Ba at 2.84 Å"}, "shortest_distances_of_other_pairs_Å": {"K–Co": 3.54, "Ba–Ba": 3.54, "K–Ba": 3.57, "Ba–Co": 3.57}, "lowest_mixture_of_other_formulas": [{"formula": "KBaCoO3", "space_group": "Cmce", "share_of_atoms": 0.75, "formation_energy_eV_per_atom": -1.962, "structure_is_by_analogy": true}, {"formula": "BaO", "space_group": "Fm-3m", "share_of_atoms": 0.25, "formation_energy_eV_per_atom": -2.833, "structure_is_from": "the Materials Project"}], "energy_above_that_mixture_meV_per_atom": 29}, "notes_on_the_results": {"notes": ["The lowest orders that were compared lie within 1 meV per magnetic atom of each other, so in this method the crystal would order only below about 10 K, if at all, unless other pairs of spins couple more strongly.", "The crystal's relaxation moved far from the starting structure.", "The crystal's relaxation began in space group I-42m with 8 atoms in the primitive cell, and ended within 0.03 Å of the higher symmetry of space group I4/mmm.", "Through its 8 O, Ba shares faces with 2 Ba, edges with 4 Ba and 4 Co, and corners with 8 Ba. Through its 4 O, Co shares edges with 8 Ba. That count leaves out K.", "The magnetic order is undecided, since the lowest states are too close to rank with confidence.", "The gap depends on the order: in r²SCAN+U and on the same k-points, another state, with a net moment of 2.0 μB per formula unit, has a gap that is 0.30 eV narrower.", "Occupations of the d shells' natural orbitals, out of 1 for each spin, with U = 2.3 eV on Co: Co, majority 1.00 × 3, 0.95, 0.58 and minority 0.99, 0.93, 0.39, 0.16 × 2.", "The electrons with a U may settle in several states, and this is the lowest that a search found in this cell."]}, "run_times": {"relaxation_and_ground_state": ["The learned potential PET-OMat, first guess at the structure, which DFT may not use (8 atoms): 13 s on 4 vCPUs (AMD EPYC).", "r²SCAN+U single point, 22 runs (spin-polarised): from 14 s (8 atoms, 75 k-points) to 67 s (16 atoms, 64 k-points, light settings) on 4 vCPUs (Intel Xeon), summing to 11 min.", "r²SCAN+U single point, 2 runs (16 atoms, spin-polarised): 7 s (64 k-points, light settings) and 10 s (180 k-points) on 16 vCPUs (AMD EPYC).", "r²SCAN+U search for the lowest filling of the orbitals, 4 runs (spin-polarised, light settings): from 15 s to 2.1 min (both of those: 8 atoms, 16 k-points) on 4 vCPUs (Intel Xeon), summing to 3.1 min.", "r²SCAN+U relaxation, 3 runs (8 atoms, spin-polarised): from 25 s (75 k-points, 5 steps) to 70 s (5×5×5 k-mesh, 8 steps) on 4 vCPUs (Intel Xeon), summing to 2.0 min.", "r²SCAN+U relaxation, 3 runs (spin-polarised): from 7 s (8 atoms, 360 k-points, 2 steps) to 50 s (16 atoms, 36 k-points, 7 steps) on 16 vCPUs, summing to 70 s.", "r²SCAN+U single point (8 atoms, 75 k-points, light settings): 10 s on 4 vCPUs (Intel Xeon).", "r²SCAN+U single point with band energies, 2 runs (16 atoms, 180 k-points, spin-polarised): 37 s (bands at 23 k-points) and 49 s (bands at 110 k-points) on 16 vCPUs (Intel Xeon).", "Together these used 1.9 vCPU-hours."]}}